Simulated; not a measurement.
{"step": "CHCCH* → CHC* + CH*", "face": "RuAl(100)", "about": "Part of a network of reactions for the thermal atomic layer deposition of RuAl on itself. The slab was cut from the crystal at rev-vdW-DF2's lattice (a = 2.993 Å), and is 8.8 Å thick, with its lowest 57% of atoms held and Al outermost. In rev-vdW-DF2 it had the lowest surface energy of 8 endings of 5 low-index faces that aren't polar, each in its smallest cell, at chemical potentials midway between those of the film's equilibria with its two neighbouring solids. In rev-vdW-DF2's tests of this slab with Cl, CO and an adatom, a finer k-mesh than the energies' moved an energy of adsorption by up to 0.02 eV (0.9%), a wider cell (where the site was the same) by 0.02 eV (0.9%), and more held layers by 0.02 eV (1.2%), where the percentages are of those energies' mean size.", "method": "Plane-wave PAW DFT in our DFT code. rev-vdW-DF2 made the structures and vibrations, from starts that learned potentials proposed, and r²SCAN+rVV10, optB88-vdW and RPBE are single points on those structures. optB88-vdW is close kin to rev-vdW-DF2, so their agreement shows little, and RPBE has no dispersion, so it binds large fragments too weakly. A star marks what is adsorbed. Each fragment is alone in its cell on a clean face, where a film that grows is crowded and rough. Energies are electronic, with no zero-point energy unless they say so. The slab is Al48Ru36, with its lowest 48 atoms held, in a cell of 1.07 nm² by 25 Å, with a dipole correction. Its k-mesh is 2×2 shifted for structures and 3×3 for energies, which are extrapolated from a Gaussian smearing of 0.2 eV. Each energy had a search for lower electronic states. rev-vdW-DF2's also tested for a magnet, and the other methods have spin only where it found one. Wavenumbers are with the slab held still, so by the reduced mass the stretch of a bond to one of its atoms is too low, by up to about half where that atom is much the lighter. Reactants and products are each at their lowest found, and apart, from runs that aren't among those timed here. Atoms count as bonded within 1.22 times the sum of their covalent radii plus 0.1 Å, and hollows of different stacking aren't told apart.", "search": "The learned potential PET-MAD began 18 scans and 40 guesses with the bonds half made, and refined the lowest, which it also tried at 24 other places. Another learned potential climbed from 32 copies of the lowest tops. DFT tried 1 of the lowest paths, and a lower one may exist. Moves between sites and conformers are taken to be faster than the step. One calculator jumped between all these structures, which is the likely cause of any warning on its trajectory's energy.", "known_errors": ["Against 15 barriers of small molecules on Ru, Rh, Ir and NiAl, derived from measurements (three are those of functionals that match molecular beams, one of them RPBE), the mean absolute error was 0.41 eV (46% of the mean size) in rev-vdW-DF2, 0.50 (55%) in r²SCAN+rVV10, 0.35 (39%) in optB88-vdW and 0.16 (18%) in RPBE. On average rev-vdW-DF2 put the 7 from the gas 0.56 eV (77%) too low, the 5 splittings on the surface 0.29 eV (31%) too low and the 3 recombinations 0.28 eV (22%) too high. In rev-vdW-DF2, 29 differences between them of over 0.2 eV (0.87 on average) were 58% off, and 86% had the right sign. So rev-vdW-DF2 missed our pass mark (0.2 eV and 25%, with differences under 50% off and 85% right in sign). RPBE met it. Trends between faces are barely tested. No measured case had a halogen, a precursor or a large ligand, or was on Mo or a silicide.", "A random 162 steps were searched again on PET-MAD alone, about three times as hard and from another seed. In rev-vdW-DF2 its top was over 0.1 eV lower (about 14% of a typical barrier) in 24, and that much higher in 11. Only 10 of the lower ones were converged saddles that lead to the products, and those were at most 0.5 eV lower.", "As a test of the program alone, VASP made r²SCAN+rVV10 single points on the same structures for 1099 steps of smaller fragments without spin. Its barriers differed from our DFT code's by a mean 0.004 eV (0.6% of their mean size), and by at most 0.03."], "outcome": "The top is a saddle that was converged on DFT's forces, with a negative curvature along its mode. DFT relaxations from its two sides gave the structures before and after it. Those could stop at 0.05 eV/Å, so either may be a shelf and no true minimum.", "top_above_the_reactants_eV": {"rev-vdW-DF2": 1.41, "r²SCAN+rVV10": 1.34, "optB88-vdW": 1.55, "RPBE": 1.65, "range": "0.31 eV, 21% of their mean size (0.21 eV without RPBE)"}, "reaction_energy_eV": {"rev-vdW-DF2": 1.02, "r²SCAN+rVV10": 1.03, "optB88-vdW": 1.1, "RPBE": 1.13, "range": "0.11 eV, 10% of their mean size (0.08 eV without RPBE)", "signs": "agree"}, "rates": {"about": "By transition-state theory, at kT/h over the highest in free energy of the top and the two sides, with no tunnelling, diffusion or count of equivalent paths. Where two fragments meet, a constant is per site, and is to be multiplied by both coverages. The adsorbate's atoms vibrate harmonically on a rigid slab, with imaginary modes and those under 50 cm⁻¹ raised to that, which understates the entropy of what is loosely bound.", "°C": [200, 300, 400], "forward": {"rev-vdW-DF2_zero_point_change_to_the_top_eV": -0.09, "rev-vdW-DF2_prefactor_over_the_top_at_300_°C_per_s": "1.9e+12", "log10_rate_constant_per_s": {"rev-vdW-DF2": [-1.8, 0.7, 2.4], "r²SCAN+rVV10": [-1.1, 1.2, 2.9], "optB88-vdW": [-3.3, -0.6, 1.4], "RPBE": [-4.4, -1.5, 0.6], "range": [3.3, 2.7, 2.3], "range_without_RPBE": [2.2, 1.8, 1.5]}}, "backward": {"rev-vdW-DF2_zero_point_change_to_the_top_eV": 0.01, "rev-vdW-DF2_prefactor_over_the_top_at_300_°C_per_s": "2.6e+12", "log10_rate_constant_per_s": {"rev-vdW-DF2": [8.1, 8.9, 9.4], "r²SCAN+rVV10": [9.0, 9.6, 10.0], "optB88-vdW": [7.5, 8.4, 9.0], "RPBE": [6.8, 7.8, 8.5], "range": [2.2, 1.8, 1.5], "range_without_RPBE": [1.5, 1.2, 1.0]}}}, "in_rev-vdW-DF2": {"apart": {"CHCCH*": "C to 2 Al (×2)", "CH*": "C to 4 Al and 1 Ru", "CHC*": "C to 4 Al and 1 Ru; C to 1 Al"}, "along_the_path": {"before": {"eV_against_the_top_on_the_structures_mesh": -1.19, "parting_C1–C3_Å": 1.46, "bonded": "C to 2 Al (×2); C to 4 Al and 1 Ru"}, "top": {"eV_against_the_top_on_the_structures_mesh": 0.0, "parting_C1–C3_Å": 2.28, "bonded": "C to 2 Al and 1 Ru; C to 4 Al and 1 Ru; C to 2 Al"}, "after": {"eV_against_the_top_on_the_structures_mesh": -0.24, "parting_C1–C3_Å": 2.95, "bonded": "C to 4 Al and 1 Ru (×2); C to 2 Al"}}, "at_the_top": {"bonds_to_the_slab_Å": {"C1–Al(s)": [1.99, 1.99], "C1–Ru(s)": [2.42], "C3–Ru(s)": [1.99], "C3–Al(s)": [2.25, 2.25, 2.27, 2.27], "C4–Al(s)": [2.17, 2.17]}, "own_bonds_Å": {"C1–H2": 1.11, "C3–C4": 1.36, "C4–H5": 1.09}, "bader_charge_e": -3.12, "bader_charges_e": {"C1": -1.44, "H2": -0.01, "C3": -0.89, "C4": -0.84, "H5": 0.06}, "work_function_eV": {"clean": 3.36, "with_it": 3.57}, "d_band_centre_of_the_bonded_atoms_when_clean_eV": -1.24, "largest_move_of_a_slab_atom_Å": 0.17, "wavenumbers_cm-1": "207i 230 264 357 379 415 494 501 682 688 737 879 1328 2898 3053", "structure_Å": "C1 0.00 0.00 1.06; H2 -0.32 -0.48 2.01; C3 1.25 1.87 0.72; C4 1.81 2.71 1.64; H5 1.77 2.65 2.73; Ru(s) -0.36 -0.54 -1.27; Al(s) -0.91 1.50 0.13; Al(s) 1.73 -0.26 0.13; Ru(s) 1.26 1.89 -1.27; Al(s) 0.95 4.03 0.14; Al(s) 3.35 2.43 0.14"}}, "run_times": ["a search for a fragment's poses with the learned potential PET-MAD (89 atoms): 418 s on 16 vCPUs (AMD EPYC).", "a search for a step's saddles with the learned potential PET-MAD (89 atoms): 377 s on 16 vCPUs (AMD EPYC).", "rev-vdW-DF2 search for a saddle and its ends in our DFT code, with the learned potential PET-MAD choosing the steps (89 atoms): 321 s on 16 vCPUs (AMD EPYC).", "rev-vdW-DF2 relaxation of a slab in our DFT code (84 atoms): 28 s on 16 vCPUs (AMD EPYC).", "rev-vdW-DF2 single point on a slab in our DFT code, with a search for lower electronic states, 3 runs (84 to 89 atoms): 19 to 282 s each on 16 vCPUs (AMD EPYC).", "r²SCAN+rVV10 single point on a slab in our DFT code, with a search for lower electronic states, 2 runs (84 to 89 atoms): 89 to 157 s each on 16 vCPUs (AMD EPYC).", "optB88-vdW single point on a slab in our DFT code, with a search for lower electronic states, 2 runs (84 to 89 atoms): 42 to 74 s each on 16 vCPUs (AMD EPYC).", "RPBE single point on a slab in our DFT code, with a search for lower electronic states, 2 runs (84 to 89 atoms): 21 to 42 s each on 16 vCPUs (AMD EPYC).", "searches for saddles and their ends with a learned potential, and not DFT (89 atoms): 28 s on one shared H100.", "rev-vdW-DF2 force constants of an adsorbate by finite differences in our DFT code (89 atoms): 517 s on 16 vCPUs (AMD EPYC)."]}